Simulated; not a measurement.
{"formula": "Na4Mn3US8", "space_group": "R-3m", "property": "magnetic ground state among collinear orders", "method": {"name": "r²SCAN", "program": "dft", "known_error": "On compounds of Ce, Yb and the actinides in our tests, it told rightly whether a magnet has a net moment or is an antiferromagnet in 29 of 41, and gave moments to 30 of 43 that have no magnetic order. Its competing phases and elements may have used any of our builds. Put on one zero, their energies agreed within 0.13 meV per atom in nine of ten, but about one magnetic run in fifty ended in another state."}, "notes": ["The moments are spins alone, and a site's is that within a sphere whose radius is about 0.4 of its atom's shortest bond.", "A label such as S1 counts that element's sites, in the structure's order.", "The values with spin–orbit coupling rest on a further run, with no atom moved and the spins started along c. All the others leave it out. A small change in an actinide's spin doesn't show that the coupling matters little.", "A partly filled 5f shell has several states in r²SCAN, and a calculation can end in one that is up to 0.1 eV per atom above the lowest, with another gap and another ranking of the magnetic orders.", "The moments on uranium are the spins alone, without the orbital moment, which opposes the spin and is usually as large or larger. The real moments on uranium, and their order, may be quite different, or they may vanish.", "The fillings of the 5f orbitals in these states weren't compared, so some of the difference between them may not be a coupling of the spins.", "Plain r²SCAN's moments in the antiferromagnetic metals that we tested were about right where the measured ones are large, but 1 to 2 μB too high where those are about 2 μB or less. Plain r²SCAN also gives moments, small or large, to many metals that have no magnetic order.", "Without a U, r²SCAN can turn an insulating sulfide or selenide with moments into a metal, as r²SCAN did GaV₄S₈ in our tests, though most such metals had no gap in HSE06 either."], "caution": "Some of these results are doubtful; see the notes after them.", "values": {"magnetic_order": "antiferromagnetic", "kind_of_order_is_decided_in_this_method": false, "net_moment_μB_per_formula_unit": 0.0, "site_moments_μB": {"Mn": [4.19, -4.19], "U": [0.97, -0.97], "S1": [0.05, -0.05], "S2": [0.07, -0.07]}, "with_spin_orbit": {"sizes_of_spin_moments_μB": {"Mn": 4.19, "U": 0.88}}, "without_it_on_the_same_k_points": {"sizes_of_spin_moments_μB": {"Mn": 4.19, "U": 0.97}}, "list_of_orders": [{"order": "Mn opposed to U (spins opposed in none of the Mn–Mn pairs at 3.75 Å, all of the Mn–U pairs at 3.75 Å and none of the Mn–Mn pairs at 6.93 Å)", "energy_meV_per_magnetic_atom": -29}, {"order": "the ground state's order (spins opposed in none of the Mn–Mn pairs at 3.75 Å, all of the Mn–U pairs at 3.75 Å and all of the Mn–Mn pairs at 6.93 Å)", "energy_meV_per_magnetic_atom": -29}, {"order": "spins opposed in 2/3 of the Mn–Mn pairs at 3.75 Å, 2/3 of the Mn–U pairs at 3.75 Å and 1/3 of the Mn–Mn pairs at 6.93 Å", "energy_meV_per_magnetic_atom": -26}, {"order": "parallel spins (1.3 μB on U)", "energy_meV_per_magnetic_atom": 0}]}, "structure": {"cell": {"a": 7.505, "c": 19.748}, "sites": [["Na", "3a", 0, 0, 0], ["Na", "9e", 0.5, 0, 0], ["Mn", "9d", 0.5, 0, 0.5], ["U", "3b", 0, 0, 0.5], ["S", "6c", 0, 0, 0.2313], ["S", "18h", 0.1658, 0.8342, 0.0927]], "relaxed_in": "r²SCAN", "starting_structure": "a calculated one from the Alexandria database"}, "ground_state": {"method": "r²SCAN", "program": "dft", "energy_above_hull_meV_per_atom": 29}, "notes_on_the_results": {"notes": ["By their coarse meshes of k-points, the list's energies can be several meV off.", "The magnetic order is undecided, since the lowest states are too close to rank with confidence. One of them has a net moment of 13.0 μB per formula unit, and the values are for another. Spins are opposed in all of the Mn–U pairs at 3.75 Å.", "This is the lowest state found from 14 collinear starts. The list's distances and energies, per Mn or U atom, are from rougher runs with fewer k-points, on the structure relaxed from parallel spins. With the full k-points, and relaxed only where that promised a gain, this state lies 31 meV per Mn or U atom below parallel spins. Relaxing this order promised next to no gain, so its structure is the one to which the parallel start relaxed. The order that is lowest in the list ends 0.2 meV per Mn or U atom above this one. The list leaves out further states, from −25 up.", "The ground state's Fermi level lies about 0.2 eV below a gap of about 0.3 eV, with 2 holes between them for every 32 atoms. r²SCAN puts the filled 5f levels of uranium too high and the empty ones too low, which can close a gap."]}}